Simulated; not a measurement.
{"formula": "BiPS4", "space_group": "Ibca", "property": "the gap and the moments in a hybrid functional", "method": {"name": "a hybrid functional, starting from the crystal as relaxed in r²SCAN+rVV10", "program": "dft", "settings": {"hybrid": "r2SCANh"}, "run_in": "r²SCANh", "as_run": ["The DFT code calculated the crystal as relaxed in r²SCAN+rVV10, with no atom moved, in r²SCANh, which has 10% exact exchange at every range, with the rest of exchange and correlation from r²SCAN."], "in_general": "Bands and any moments are made self-consistent in the hybrid from the ground state's magnetic order, with atoms held and without spin–orbit coupling. The less a crystal screens, the more exact exchange it needs. In our tests against 125 nonmagnetic solids' measured gaps, HSE06 was mostly nearer where PBE0 gave under 5 eV, which averaged 0.5 too wide. PBE0 was nearer above. Beyond 6.5 eV both fell short. The DFT code gives the levels and the moments, and our own scripts find the band edges among them.", "caveats": ["Spin–orbit coupling, which is left out, may narrow this gap. In our tests on 266 insulators with bismuth, pooled over methods from PBE and r²SCAN to hybrids and G₀W₀, it took 0.45 eV off the gap in the median, and up to 1.7."]}, "notes": ["The DFT code calculated the crystal as relaxed in r²SCAN+rVV10, with no atom moved, in r²SCANh, which has 10% exact exchange at every range, with the rest of exchange and correlation from r²SCAN."], "values": {"band_gap_by_r²SCANh_in_eV": 2.33}, "structure": {"cell": {"a": 11.058, "b": 10.6, "c": 19.535}, "sites": [["Bi", "8e", 0, 0.25, 0.1059], ["Bi", "8e", 0, 0.25, 0.3624], ["P", "8c", 0.0366, 0, 0.25], ["P", "8d", 0.25, 0.2814, 0], ["S", "16f", 0.0707, 0.0046, 0.6646], ["S", "16f", 0.0958, 0.1108, 0.4964], ["S", "16f", 0.1409, 0.1584, 0.2578], ["S", "16f", 0.2404, 0.1738, 0.0864]], "relaxed_in": "r²SCAN+rVV10", "starting_structure": "a measured one from the Crystallography Open Database"}, "notes_on_the_results": {"notes": ["Band gap (r²SCANh): 2.33 eV, direct, at the zone-boundary point k = (0, 0, 1). Spin–orbit coupling, which is left out, may narrow this gap. In our tests on 266 insulators with bismuth, pooled over methods from PBE and r²SCAN to hybrids and G₀W₀, it took 0.45 eV off the gap in the median, and up to 1.7. r²SCAN+rVV10's own gap is 1.78 eV, and direct. Here k is in the reciprocal axes of the conventional cell."]}, "run_times": {"this_calculation": ["r²SCANh single point with band energies (48 atoms, 9 k-points, bands at 6 k-points): 2.2 min on 32 vCPUs (AMD EPYC)."]}}